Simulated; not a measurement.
{"material": "amorphous Ge₂₅Sb₉Te₆₆", "family": "chalcogenide glasses", "design": {"Ge": 25, "As": 0, "Sb": 9, "Si": 0, "Ga": 0, "chalcogens": {"Te": 100}}, "nominal_atomic_percent": {"Ge": 25, "Sb": 9, "Te": 66.0}, "method": "A learned potential (a NEP fitted to r²SCAN-D3) cooled 16 melts of about 400 atoms from 1400 K at 0.5 K/ps in LAMMPS. The melts were cooled under 0.1 GPa, which was then released. The densities and neighbours are the potential's, at 300 K, over the 16 that stayed amorphous. The mean coordination counts an atom's neighbours, which lie within 1.18 times the sum of the covalent radii. The neighbours are counted in the same way. The rest are means over small cells, which the potential quenched faster. r²SCAN-D3 in the DFT code relaxed the atoms without spin, in a cell whose volume the potential had set, and HSE06 was run on the result. A gap lies between a cell's highest filled and lowest empty levels at Γ. The gap without tail states leaves about four orbitals per hundred atoms out of each band. The formation energy is from the elements' crystals, with no correction. The quench is many orders of magnitude faster than any real melt's, and the glass has no hydrogen or pores, so a deposited film may be denser or lighter. This composition may crystallise or unmix when it is really melted. In tests r²SCAN-D3 lowered the potential's resting cells by 20 to 75 meV/atom, so the potential's structures are approximate.", "check_against_measurements": {"summary": "This method's density was compared with 44 bulk chalcogenide glasses. It was 5% low on average and 12% low at worst, and a change between any two was off by 4.4% (root mean square). Between like glasses of one series it did no better than keeping the volume of an atom constant. The error follows the composition, for a reason that is unchecked. Ge–As–Se glasses with at most 25% Ge and at least 60% Se were 6 to 10% too light and GeS₂ 12%, while selenides with 33 to 40% Ge were within 2%, glasses with Ga within about 3%, and tellurides 0 to 5% too light. The number density is the same quantity over the known mean mass, so it has the same errors. No deposited film was compared, and nor was any gap, formation energy or coordination number.", "properties": {"density": {"bar": "met", "least_change_taken_as_resolved": "13%"}, "number density": {"bar": "met", "least_change_taken_as_resolved": "13%"}}}, "density_g_per_cm3": {"mean": 5.523, "standard_error": 0.013}, "atoms_per_nm3": {"mean": 29.345, "standard_error": 0.067}, "mean_coordination": {"mean": 2.839, "standard_error": 0.014}, "formation_energy_ev_per_atom": {"mean": 0.04, "standard_error": 0.002}, "r2scan_gap_ev": {"mean": 0.443, "standard_error": 0.071}, "r2scan_gap_without_tail_states_ev": {"mean": 0.892, "standard_error": 0.032}, "hse06_gap_ev": {"mean": 0.668, "standard_error": 0.098}, "hse06_gap_without_tail_states_ev": {"mean": 1.195, "standard_error": 0.041}, "each_glass_density_g_per_cm3": [5.431, 5.504, 5.515, 5.597, 5.624, 5.526, 5.554, 5.557, 5.489, 5.489, 5.475, 5.498, 5.456, 5.558, 5.534, 5.554], "neighbours": {"Ge": {"Ge": {"number": 0.179, "distance_angstrom": 2.561}, "Sb": {"number": 0.015, "distance_angstrom": 2.792}, "Te": {"number": 3.604, "distance_angstrom": 2.711}}, "Sb": {"Ge": {"number": 0.042, "distance_angstrom": 2.792}, "Sb": {"number": 0.007, "distance_angstrom": 2.978}, "Te": {"number": 3.701, "distance_angstrom": 2.965}}, "Te": {"Ge": {"number": 1.365, "distance_angstrom": 2.711}, "Sb": {"number": 0.505, "distance_angstrom": 2.965}, "Te": {"number": 0.482, "distance_angstrom": 2.904}}}, "small_cells": {"asked": 6, "relaxed": 6, "with_hse06": 6, "whose_relaxation_ended_early": 0, "with_crystalline_order": 0}, "run_times": ["a learned potential's quench at 0.5 K/ps in LAMMPS, 4 melts to a run, 4 runs (400 atoms): 4,371 to 4,519 s each on 4 vCPUs (Intel Xeon).", "a learned potential's quench of 6 small cells in LAMMPS (81 atoms): 335 s on 4 vCPUs (AMD EPYC).", "r²SCAN-D3 relaxation, 6 runs (78 to 82 atoms): 149 to 378 s each on 16 vCPUs (AMD EPYC, Intel Xeon).", "r²SCAN-D3 single point, 6 runs (78 to 82 atoms): 12 to 18 s each on 16 vCPUs (AMD EPYC).", "HSE06 single point, 6 runs (78 to 82 atoms): 33 to 63 s each on 16 vCPUs (AMD EPYC, Intel Xeon)."]}